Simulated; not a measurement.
{"formula": "RbTmS2", "space_group": "R-3m", "property": "phonon spectrum", "method": {"name": "harmonic phonons by finite displacements in r²SCAN+rVV10", "program": "Our DFT code for the forces and phonopy 4.13 for the interpolation, with our own scripts for the force constants and sums", "known_error": "In our tests of r²SCAN on insulators without moments, the highest optical frequency at Γ, without any longitudinal shift, was typically 1.3% from the measured one (91 crystals) and the entropy at 298 K 1.2% (62), with nine in ten within about 6 and 4%, but one soft polar mode was 30% too low."}, "notes": ["The force constants are from frozen waves at 8 distinct wavevectors, on a superlattice that is at least 15 Å across.", "The LO–TO splitting is from Born charges and ε∞ found by perturbation theory in our DFT code with r²SCAN.", "The optical frequencies at Γ are without the shift of the longitudinal modes.", "The sums over the modes are given whether or not the crystal survives to each temperature, and leave out anharmonicity and thermal expansion.", "The sums also lack the part of the 4f electrons that are held in the core.", "An instability between the calculated wavevectors could be missed, as could a weak one to a uniform strain.", "The Debye temperature is that of a Debye spectrum with the same mean frequency, and can lie far from the usual one, which rests on the sound waves.", "The dispersion's lines are in the reciprocal axes of the conventional cell, and run from Γ up to the wave that doubles the primitive cell. A point with * is interpolated, which is least sure for the lowest branches, and can make a real mode imaginary. At ζ = 0 the longitudinal modes have their shift for that direction.", "Wavevectors q are in the reciprocal axes of the conventional cell.", "Our tests of these vibrations against measurement had no crystal with a partly filled 4f shell in the core.", "The remaining notes are on the crystal's structure and ground state.", "Tm is calculated as trivalent, with its 4f electrons held in the core, so their moment and levels are left out. Its PAW file is pslibrary's, regenerated with an added f projector that was set by agreement with VASP.", "Tm's empty 4f level may really lie below the conduction band, and narrow the gap.", "The gap in r²SCAN+rVV10 is usually too narrow, unless a real 4f level lies inside it."], "values": {"has_imaginary_modes": false, "highest_frequency_cm-1": 302, "optical_frequencies_at_gamma_cm-1": [75, 75, 128, 183, 183, 222, 222, 247, 287], "highest_longitudinal_frequency_at_gamma_cm-1": 302, "frequencies_at_zone_boundary_cm-1": {"q = (0, 0, 3/2)": [41, 41, 65, 65, 73, 115, 183, 183, 222, 222, 293, 297], "q = (0, 1/2, 1)": [66, 72, 84, 92, 97, 146, 211, 216, 224, 228, 252, 287], "q = (1/2, 0, 1/2)": [70, 82, 84, 94, 96, 138, 210, 216, 228, 232, 252, 285]}, "dispersion_cm-1": {"(ζ, 0, 0)": {"ζ = 0": [0, 0, 0, 75, 75, 128, 183, 222, 222, 247, 287, 294], "ζ = 3/8*": [68, 77, 78, 92, 100, 129, 205, 218, 219, 243, 255, 287], "ζ = 3/4": [49, 51, 78, 81, 101, 121, 197, 213, 220, 248, 264, 286], "ζ = 9/8*": [44, 49, 66, 68, 78, 117, 187, 218, 221, 223, 284, 293], "ζ = 3/2": [66, 72, 84, 92, 97, 146, 211, 216, 224, 228, 252, 287]}, "(ζ, ζ, 0)": {"ζ = 0": [0, 0, 0, 75, 75, 128, 183, 222, 222, 247, 287, 294], "ζ = 1/6*": [54, 71, 81, 85, 108, 111, 203, 212, 224, 250, 260, 287], "ζ = 1/4": [70, 84, 87, 91, 106, 130, 214, 216, 230, 245, 250, 280], "ζ = 1/3*": [83, 84, 84, 93, 123, 123, 219, 221, 222, 249, 251, 276], "ζ = 1/2": [66, 72, 84, 92, 97, 146, 211, 216, 224, 228, 252, 287]}, "(0, 0, ζ)": {"ζ = 0": [0, 0, 0, 75, 75, 142, 183, 183, 222, 222, 287, 302], "ζ = 3/8*": [14, 14, 23, 74, 74, 139, 183, 183, 222, 222, 288, 301], "ζ = 3/4*": [26, 26, 46, 71, 71, 131, 183, 183, 222, 222, 290, 300], "ζ = 9/8*": [36, 36, 64, 67, 67, 121, 183, 183, 222, 222, 292, 298], "ζ = 3/2": [41, 41, 65, 65, 73, 115, 183, 183, 222, 222, 293, 297]}}, "density_of_states": {"bin_width_cm-1": 20, "percent_of_modes": [0, 1, 4, 15, 17, 7, 6, 0, 0, 2, 15, 11, 11, 3, 8, 0]}, "mean_frequency_cm-1": 163, "mean_frequency_by_element_cm-1": {"Rb": 87, "Tm": 107, "S": 229}, "debye_temperature_of_the_mean_frequency_K": 312, "widest_gap_cm-1": 37, "branch_groups": [{"branches": 6, "range_cm-1": [0, 146], "kinetic_energy_percent": {"Rb": 49, "Tm": 44}}, {"branches": 6, "range_cm-1": [183, 302], "kinetic_energy_percent": {"S": 94}}], "zero_point_energy_meV_per_atom": 30.3, "vibrational_free_energy_meV_per_atom": {"50 K": 30, "100 K": 25, "200 K": 4, "298 K": -27, "600 K": -167, "1000 K": -412}, "vibrational_entropy_J_per_K_mol_atoms": {"50 K": 4.5, "100 K": 12.9, "200 K": 26.3, "298 K": 35.3, "600 K": 52.2, "1000 K": 64.8}, "isochoric_heat_capacity_J_per_K_mol_atoms": {"50 K": 8.3, "100 K": 16.0, "200 K": 21.8, "298 K": 23.4, "600 K": 24.6, "1000 K": 24.8}, "isochoric_specific_heat_at_298_K_J_per_g_K": 0.294, "mean_on_site_force_constant_N_per_m": {"Rb": 41, "Tm": 140, "S": 103}, "rms_displacement_along_one_axis_at_298_K_Å": {"Rb": 0.119, "Tm": 0.083, "S": 0.089}, "rms_displacement_along_one_axis_at_0_K_Å": {"Rb": 0.049, "Tm": 0.034, "S": 0.051}, "rms_displacement_by_axis_at_298_K_Å": {"Rb": {"c": 0.106, "perpendicular to c": 0.125}, "Tm": {"c": 0.09, "perpendicular to c": 0.08}, "S": {"c": 0.09, "perpendicular to c": 0.088}}}, "structure": {"cell": {"a": 3.978, "c": 22.794}, "sites": [["Rb", "3a", 0, 0, 0], ["Tm", "3b", 0, 0, 0.5], ["S", "6c", 0, 0, 0.2304]], "relaxed_in": "r²SCAN+rVV10", "starting_structure": "a measured one from the Crystallography Open Database"}, "ground_state": {"method": "r²SCAN+rVV10", "program": "our DFT code", "energy_above_hull_meV_per_atom": 0, "magnetic_order_without_4f_moments": "none"}, "notes_on_the_results": {"notes": ["The zone's boundary is listed only where a wave doubles the cell. The softest mode there has 80% of its kinetic energy on Tm and 20% on S, and moves the atoms mostly perpendicular to c. Tm moves furthest."]}, "run_times": {"this_property": ["Our DFT code, r²SCAN+rVV10 single point, 7 runs (4 atoms, 256 k-points): 10 to 21 s each on 4 vCPUs (AMD EPYC), summing to 1.9 min.", "Our DFT code, r²SCAN+rVV10 single point, 27 runs: from 10 s (8 atoms, 128 k-points) to 24 s (16 atoms, 64 k-points) on 16 vCPUs (AMD EPYC), summing to 6.4 min.", "Our DFT code, r²SCAN DFPT permittivity and Born charges with their ground state (4 atoms, 100 k-points, 240-point k-mesh for the field's response in a reduced basis, 1,920-point k-mesh for the sum of the electric susceptibility): 2.4 min on 4 vCPUs (AMD EPYC).", "phonopy, phonon spectrum and thermal properties from given force constants (4 atoms): 2 s on 4 vCPUs (Intel Xeon).", "phonopy, phonon density of states from given force constants (4 atoms): 2 s on 4 vCPUs (Intel Xeon).", "phonopy, phonon dispersion from given force constants (4 atoms): 2 s on 4 vCPUs (Intel Xeon).", "Together these used 2.0 vCPU-hours."]}}